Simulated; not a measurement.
{"formula": "VCl2", "space_group": "P-3m1", "property": "pair of antisites", "of": {"defect": "Cl and V on each other's sites", "charge": 0}, "method": {"name": "r²SCAN+U+rVV10 (U = 1 eV on V) supercell, relaxed in a fixed cell", "program": "dft", "known_error": "It wasn't checked against measurement; in our tests larger cells changed it by up to 0.52 eV, and may change it by more where the two atoms aren't neighbours or leave their sites."}, "notes": ["DFT relaxed at least one pair, and any others may have been relaxed only by a learned potential (PET-OMat).", "Only the neutral defect was calculated, though in a crystal with a gap a charged one may cost less.", "The remaining notes are on the crystal's structure and ground state.", "In our tests on five chlorides and bromides, the gap in r²SCAN with a U was up to 1.5 eV too narrow.", "r²SCAN+U+rVV10 can choose the wrong magnetic order, or give one to a crystal that really has none."], "caution": "Some of these results are doubtful; see the notes after them.", "values": {"energy_to_exchange_two_nearby_atoms_eV": null}, "structure": {"cell": {"a": 3.585, "c": 5.802}, "sites": [["V", "1a", 0, 0, 0], ["Cl", "2d", "1/3", "2/3", 0.2395]], "relaxed_in": "r²SCAN+U+rVV10 (U = 1 eV on V)", "starting_structure": "a calculated one from the Materials Project"}, "ground_state": {"method": "r²SCAN+U+rVV10", "program": "dft", "energy_above_hull_meV_per_atom": 0, "magnetic_order": "antiferromagnetic"}, "notes_on_the_results": {"notes": ["Those differ slightly, which adds to the error of any difference between the runs, and can by itself fail a check.", "Its energy isn't settled. No pair that was calculated stays exchanged: on relaxing, an atom goes back to its own site, or to another site of its element, or a like atom takes the site that it left.", "The remaining notes are on the crystal's structure and ground state.", "A non-collinear magnetic order, of which none was calculated, is likely to be lower.", "In its magnetic order, a distortion strains the crystal by up to 0.7% and shifts atoms by up to 0.03 Å, which is averaged out in the structure that is given."]}, "run_times": {"this_property": ["The learned potential PET-OMat, relaxations of a supercell with an antisite pair, 2 runs (72 atoms): 43 s (2 defect positions) and 98 s (4 defect positions) on 16 vCPUs (AMD EPYC).", "r²SCAN+U+rVV10 relaxation in a fixed cell, 5 runs (72 atoms, 6 k-points, spin-polarised): from 7.2 min (28 steps) to 19 min (50 steps) on 16 vCPUs (Intel Xeon), summing to 59 min.", "r²SCAN+U+rVV10 single point, 7 runs (spin-polarised): from 7 s (12 atoms, 72 k-points) to 1.8 min (72 atoms, 6 k-points) on 16 vCPUs (Intel Xeon), summing to 8.2 min.", "r²SCAN+U+rVV10 single point (12 atoms, 36 k-points, spin-polarised): 11 s on 4 vCPUs (Intel Xeon).", "r²SCAN+U+rVV10 relaxation in a fixed cell, with its SCF unconverged (72 atoms, 6 k-points, spin-polarised, 1 step): 44 min on 16 vCPUs (Intel Xeon).", "r²SCAN+U+rVV10 relaxation in a fixed cell (72 atoms, 6 k-points, spin-polarised, 30 steps): 4.4 h on 32 vCPUs (Intel Xeon).", "Together these used 170 vCPU-hours.", "Its runs, timed or not, include those on the perfect crystal."]}}